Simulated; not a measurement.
{"formula": "RbYP2O7", "space_group": "P2_1/c", "property": "spin–orbit splittings at the band edges", "method": {"name": "r²SCAN with spin–orbit coupling", "program": "dft", "known_error": "In our tests on 11 semiconductors with no atom heavier than tellurium, r²SCAN's split-off energies were typically 5% under the measured ones (in Carrier and Wei, arXiv:cond-mat/0403409), while its gaps are usually too narrow, and its spin splittings have had only one test against measurement (Sakano et al., arXiv:1205.3005)."}, "notes": ["The bands, and so the gap, were made self-consistent with spin–orbit coupling, with no atom moved.", "The crystal has an inversion, which with time reversal keeps every level twofold, so no band's spins are split.", "Coordinates of k are in the reciprocal axes of the conventional cell.", "The remaining notes are on the crystal's structure and ground state.", "The gap in r²SCAN is typically 20 to 30% too narrow, by our tests."], "values": {"r²SCAN_gap_without_the_coupling_eV": 5.8, "r²SCAN_gap_with_the_coupling_eV": 5.8, "valence_top_at": "zone-boundary point k = (0.5, 0, 0)", "conduction_bottom_at": "Γ", "valence_spin_splitting_meV": 0, "valence_spin_splitting_coefficient_α_eV_Å": 0, "conduction_spin_splitting_meV": 0, "conduction_spin_splitting_coefficient_α_eV_Å": 0}, "structure": {"cell": {"a": 7.723, "b": 10.994, "c": 8.703, "beta": 105.52}, "sites": [["Rb", "4e", 0.188, 0.1775, 0.0623], ["Y", "4e", 0.2332, 0.5963, 0.2512], ["P", "4e", 0.1294, 0.6018, 0.815], ["P", "4e", 0.4372, 0.639, 0.687], ["O", "4e", 0.0098, 0.5043, 0.7155], ["O", "4e", 0.0755, 0.7283, 0.7473], ["O", "4e", 0.138, 0.5931, 0.9894], ["O", "4e", 0.3301, 0.5737, 0.8014], ["O", "4e", 0.332, 0.6104, 0.5175], ["O", "4e", 0.3776, 0.0813, 0.7667], ["O", "4e", 0.4492, 0.7264, 0.2279]], "relaxed_in": "r²SCAN", "starting_structure": "a measured one from the Crystallography Open Database"}, "ground_state": {"method": "r²SCAN", "program": "dft", "energy_above_hull_meV_per_atom": 0, "magnetic_order": "none"}, "notes_on_the_results": {"notes": ["Without the coupling, neither edge is a threefold level that lies clear of the other bands, so no split-off energy is given."]}, "run_times": {"this_property": ["r²SCAN+SOC single point with band energies (44 atoms, 16 k-points, with a search for the band edges over many further k-points): 46 s on 16 vCPUs (AMD EPYC)."]}}